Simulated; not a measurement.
{"formula": "CsK2Te2", "space_group": "P2_1/m", "property": "electric field gradients and quadrupole couplings", "method": {"name": "r²SCAN+rVV10", "program": "dft", "known_error": "In our tests on 74 crystals, 83 quadrupole couplings of various elements lay typically 10% from the measured ones, and within 25% four times in five, though small ones can be far off."}, "notes": ["The gradients are for atoms at rest. Vzz is the tensor's principal value of largest size. A coupling is the size of eQVzz/h, for the isotope's tabulated quadrupole moment Q (Stone, IAEA, INDC(NDS)-0833, 2021). A site's number counts its element's sites in the structure's order.", "Spin–orbit coupling is left out, which can move the gradients at and beside Te. In our tests it moved some heavy elements' by next to nothing, and Bi's in Bi₂Se₃ by over half."], "caution": "Some of these results are doubtful; see the notes after them.", "values": {"sites": {"Cs": {"Vzz_1e21_V_per_m2": 3.83, "asymmetry": 0.32, "isotope": "133Cs", "quadrupole_coupling_size_MHz": 0.318, "highest_NQR_line_MHz": 0.067}, "K1": {"Vzz_1e21_V_per_m2": 2.61, "asymmetry": 0.32, "Vzz_axis": "along b", "isotope": "39K", "quadrupole_coupling_size_MHz": 3.8, "highest_NQR_line_MHz": 1.93}, "K2": {"Vzz_1e21_V_per_m2": 0.2, "asymmetry": 0.14, "Vzz_axis": "at 55° to its shortest bond (to Te)", "isotope": "39K", "quadrupole_coupling_size_MHz": 0.289, "highest_NQR_line_MHz": 0.145}, "Te1": {"Vzz_1e21_V_per_m2": 1.12, "asymmetry": 0.53}, "Te2": {"Vzz_1e21_V_per_m2": 67.4, "asymmetry": 0.3}}}, "structure": {"cell": {"a": 5.715, "b": 5.781, "c": 14.019, "beta": 97.33}, "sites": [["Cs", "2e", 0.1811, 0.25, 0.2701], ["K", "2e", 0.3736, 0.25, 0.8802], ["K", "2e", 0.7496, 0.25, 0.4991], ["Te", "2e", 0.2932, 0.25, 0.6386], ["Te", "2e", 0.9236, 0.25, 0.0078]], "relaxed_in": "r²SCAN+rVV10", "starting_structure": "a calculated one from the Alexandria database"}, "ground_state": {"method": "r²SCAN+rVV10", "program": "dft", "energy_above_hull_meV_per_atom": 79, "magnetic_order": "none"}, "notes_on_the_results": {"notes": ["At Cs, Te1 and Te2, a coarser mesh of k-points may change the gradient by up to a quarter, or by 0.04 × 10²¹ V/m² where it is small.", "The remaining notes are on the crystal's structure and ground state.", "The ground state's bands, in r²SCAN+rVV10, touch or overlap only slightly, and that functional can close a real gap."]}, "run_times": {"this_property": ["r²SCAN+rVV10 single point with electric field gradients, 2 runs (10 atoms): 25 s (432 k-points) and 52 s (924 k-points) on 16 vCPUs (Intel Xeon)."]}}